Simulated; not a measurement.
{"formula": "Ca4EuO(BO3)3", "space_group": "Cm", "property": "dielectric response", "method": {"name": "r²SCAN finite displacements for the vibrations and the Born charges, by forces and Berry phases, and HSE06 perturbation theory for the electronic permittivity, at 0 K, in its magnetic order", "program": "dft", "known_error": "In our tests of this method on magnetic insulators in which HSE06 gave a value, most of them with a U, the electronic permittivity was typically 5% from the measured one (12 crystals, whose mean errors reached 10%), and the static one typically 7% (15, many measured at room temperature, whose mean errors reached 21%)."}, "notes": ["Perturbation theory here doesn't take r²SCAN with spin, so the electronic permittivity is HSE06's, on the same structure. In our tests HSE06's electronic permittivity was 5% below the measured one in MnO, but 20 and 51% above it in two compounds of Eu.", "The indices and the reflectance, at normal incidence, hold well below the gap and above the vibrations, and the polarisability is by Clausius and Mossotti's relation. A single permittivity is a mean over directions, and the single index and the reflectance follow from the mean electronic permittivity. The principal indices are listed lowest first, and the birefringence is their spread.", "Tensors have x along a and y in the plane of a and b, and a Born tensor is that of the atom at its site's listed position, with a row for each direction of the field. An element's sites are numbered in the structure's order.", "The listed frequencies are harmonic, at Γ and transverse, with each degenerate set given once. Stability away from Γ wasn't calculated.", "The static permittivity is for a cell that keeps its shape, so it leaves out any part from a piezoelectric strain.", "The remaining notes are on the crystal's structure and ground state.", "r²SCAN puts Eu's filled 4f levels too high, which narrows the gap of a compound of divalent Eu or closes it, and its volume can be 5% too small. It also binds trivalent Eu too weakly, by about 0.6 eV for each Eu atom beyond its usual error, in our test against measurement.", "Beside the open 4f shell of trivalent Ce, Eu or Yb, the gap in r²SCAN usually opens at the 4f levels, and was 4 to 8 times too narrow in our tests on five oxides.", "r²SCAN can choose the wrong magnetic order, or give one to a crystal that really has none."], "caution": "Some of these results are doubtful; see the notes after them.", "values": {"static_permittivity": 10.5, "electronic_permittivity": 2.95, "ionic_permittivity": 7.55, "refractive_index": 1.72, "principal_refractive_indices": [1.702, 1.718, 1.729], "birefringence": 0.027, "reflectance_below_the_gap": 0.07, "electronic_polarisability_Å3_per_formula_unit": 21.2, "static_permittivity_tensor": [[8.76, 0, 0.72], [0, 12.4, 0], [0.72, 0, 10.3]], "electronic_permittivity_tensor": [[2.97, 0, 0.04], [0, 2.95, 0], [0.04, 0, 2.91]], "born_charges_e": [{"site": "Ca1", "mean": 2.45, "tensor": [[2.62, -0.19, 0.07], [-0.16, 2.34, -0.03], [0.05, -0.02, 2.4]]}, {"site": "Ca2", "mean": 2.4, "tensor": [[2.37, -0.18, 0.02], [-0.17, 2.44, -0.09], [0, -0.05, 2.38]]}, {"site": "Eu", "mean": 3.66, "tensor": [[3.07, 0, -0.41], [0, 3.43, 0], [-0.34, 0, 4.48]]}, {"site": "B1", "mean": 2.21, "tensor": [[3.15, 0, 0.68], [0, 2.87, 0], [0.54, 0, 0.61]]}, {"site": "B2", "mean": 1.91, "tensor": [[2.24, -0.36, 0.51], [-0.4, 2.22, 0.82], [0.54, 0.78, 1.27]]}, {"site": "O1", "mean": -2.42, "tensor": [[-2.25, 0, 0.25], [0, -1.77, 0], [0.25, 0, -3.26]]}, {"site": "O2", "mean": -1.95, "tensor": [[-2.98, 0, -0.31], [0, -1.36, 0], [-0.23, 0, -1.51]]}, {"site": "O3", "mean": -1.85, "tensor": [[-2.03, -0.19, -0.45], [-0.18, -1.76, -0.12], [-0.45, -0.15, -1.76]]}, {"site": "O4", "mean": -1.89, "tensor": [[-1.61, 0.03, -0.08], [0.01, -2.4, -0.53], [-0.08, -0.49, -1.65]]}, {"site": "O5", "mean": -1.92, "tensor": [[-2.06, 0.47, -0.17], [0.38, -2.31, 0.1], [-0.13, 0.09, -1.37]]}, {"site": "O6", "mean": -1.85, "tensor": [[-2.03, 0.22, 0], [0.25, -2.11, -0.18], [-0.03, -0.09, -1.42]]}], "infrared_active_frequencies_cm-1": [38, 97, 106, 113, 124, 125, 139, 152, 161, 174, 196, 208, 229, 241, 242, 246, 250, 260, 266, 276, 288, 290, 292, 294, 299, 307, 314, 315, 316, 329, 334, 377, 446, 583, 588, 597, 606, 616, 626, 735, 747, 749, 934, 937, 943, 1220, 1250, 1258, 1291, 1300, 1343], "permittivity_that_each_adds": [0.0, 0.3, 0.09, 0.28, 1.3, 0.08, 0.01, 0.04, 0.08, 0.41, 0.19, 0.22, 0.33, 0.03, 0.2, 0.06, 0.3, 0.3, 0.01, 0.39, 0.05, 0.09, 0.14, 0.17, 0.16, 0.06, 0.7, 0.0, 0.68, 0.28, 0.05, 0.03, 0.09, 0.0, 0.01, 0.0, 0.01, 0.0, 0.01, 0.02, 0.0, 0.04, 0.0, 0.0, 0.0, 0.11, 0.15, 0.09, 0.0, 0.0, 0.0], "other_optical_frequencies_cm-1": [], "highest_polar_longitudinal_frequency_cm-1": 1359}, "structure": {"cell": {"a": 8.057, "b": 16.033, "c": 3.567, "beta": 101.4}, "sites": [["Ca", "4b", 0, 0.113, 0], ["Ca", "4b", 0.1246, 0.3168, 0.3321], ["Eu", "2a", 0.3587, 0, 0.6734], ["B", "2a", 0.7336, 0, 0.3737], ["B", "4b", 0.3123, 0.194, 0.7569], ["O", "2a", 0.1841, 0, 0.0874], ["O", "2a", 0.5586, 0, 0.2772], ["O", "4b", 0.1552, 0.17, 0.5595], ["O", "4b", 0.3283, 0.2687, 0.9503], ["O", "4b", 0.32, 0.4255, 0.4212], ["O", "4b", 0.4523, 0.1442, 0.756]], "relaxed_in": "r²SCAN", "starting_structure": "a calculated one from the Open Quantum Materials Database"}, "ground_state": {"method": "r²SCAN", "program": "dft", "energy_above_hull_meV_per_atom": 0, "magnetic_order": "ferromagnetic", "kind_of_order_is_decided_in_this_method": false}, "notes_on_the_results": {"notes": ["Of the 7.55 that the ions add to the mean permittivity, 1.30 comes from the vibration at 124 cm⁻¹ (kinetic energy 54% O and 36% Ca), 0.70 from that at 314 cm⁻¹ (86% O) and 0.68 from that at 316 cm⁻¹ (60% O and 31% Ca). The lowest vibration that adds 0.1 or more is at 97 cm⁻¹ (52% Eu, 26% O and 18% Ca), and adds 0.30. The polar vibrations' mean frequency, weighted by what each adds and taken over inverse squares, is 181 cm⁻¹.", "The lowest optical vibration's kinetic energy is 50% O, 28% Ca and 22% Eu, and the highest one's 70% B and 29% O.", "Where the gap without exact exchange is narrow or closed, as it is here, HSE06's electronic permittivity can be far off.", "For comparison, the crystal was relaxed again and calculated wholly in PBEsol, with a U of 8.8 eV on Eu. Its volume there is 1.2% smaller. Its gap on the k-mesh is then 2.81 eV. That gives a mean electronic permittivity of 3.29 and a static one of 11.3, with the lowest vibration at 25 cm⁻¹. That relaxation, and any run in PBEsol with phonons or Berry phases, count in this record's times, but not in its values.", "The remaining notes are on the crystal's structure and ground state.", "Its Eu has a moment of about 6 μB, which marks it as trivalent, or nearly so. The real trivalent ion has no moment in its ground state, since its orbital moment, which is left out here, cancels its spin. r²SCAN also puts its one empty majority-spin 4f level at or just above the Fermi level, which closes any real gap or makes it far too narrow.", "The magnetic order is undecided, since the lowest states are too close to rank with confidence."]}, "run_times": {"this_property": ["r²SCAN finite-difference Γ-point phonons with their ground state (18 atoms, 192 k-points, spin-polarised): 32 min on 16 vCPUs (Intel Xeon).", "r²SCAN single point with Berry-phase polarisation, 59 runs (18 atoms, 275 k-points, spin-polarised): 34 s to 3.0 min each on 16 vCPUs, summing to 85 min.", "HSE06 single point (18 atoms, 40 k-points, spin-polarised): 2.3 min on 16 vCPUs (Intel Xeon).", "HSE06 DFPT permittivity and Born charges with their ground state (18 atoms, 40 k-points, further k-points of its own for the field's response, spin-polarised): 8.3 min on 32 vCPUs (Intel Xeon).", "PBEsol+U single point, 4 runs (18 atoms, spin-polarised): from 15 s (24 k-points, light settings) to 27 s (48 k-points) on 4 vCPUs (AMD EPYC), summing to 78 s.", "PBEsol+U single point (18 atoms, 192 k-points, spin-polarised): 21 s on 16 vCPUs (AMD EPYC).", "PBEsol+U search for the lowest filling of the orbitals, 2 runs (18 atoms, 10 k-points, spin-polarised, light settings): 15 to 40 s each on 4 vCPUs (AMD EPYC).", "PBEsol+U relaxation (18 atoms, 48 k-points, spin-polarised, 5 steps): 15 s on 16 vCPUs (AMD EPYC).", "PBEsol+U single point with band energies, 2 runs (18 atoms, 192 k-points, spin-polarised): 25 s (bands at 34 k-points) and 36 s (bands at 97 k-points) on 16 vCPUs (AMD EPYC).", "PBEsol+U DFPT Γ-point phonons, permittivity and Born charges with their ground state (18 atoms, 81 k-points, 160-point k-mesh for the field's response in a reduced basis, spin-polarised): 45 min on 16 vCPUs (Intel Xeon).", "Together these used 49 vCPU-hours."]}}